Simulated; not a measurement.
{"formula": "BaYPt10", "space_group": "Pmmm", "property": "plasma frequency and Fermi velocity", "method": {"name": "r²SCAN", "program": "The DFT code and BoltzTraP2 26.3.1", "known_error": "In our tests on 28 metals, its plasma frequencies missed the measured ones by 13% in the median and were mostly too high, most of all in the magnets Fe and FeSn, at 1.7 and 2.6 times the measured."}, "notes": ["BoltzTraP2 interpolated the bands from 1088 irreducible k-points. The sums over the Fermi surface are at 300 K, without spin–orbit coupling. The plasma frequency is Drude's, unscreened. All electrons are taken to have one mean free path λ, which isn't calculated. Correlations that make electrons heavier are left out."], "values": {"plasma_frequency_eV": 4.6, "rms_fermi_velocity_1e5_m_per_s": 4.77, "resistivity_times_mean_free_path_1e-16_ohm_m2": 12.0, "lowest_plasma_frequency_eV": 3.93, "highest_plasma_frequency_eV": 5.59, "resistivity_times_mean_free_path_along_best_axis_1e-16_ohm_m2": 8.18, "resistivity_times_mean_free_path_along_worst_axis_1e-16_ohm_m2": 16.2}, "structure": {"cell": {"a": 4.386, "b": 5.431, "c": 9.427}, "sites": [["Ba", "1a", 0, 0, 0], ["Y", "1g", 0, 0.5, 0.5], ["Pt", "1d", 0.5, 0, 0.5], ["Pt", "1f", 0.5, 0.5, 0], ["Pt", "2q", 0, 0, 0.3415], ["Pt", "2r", 0, 0.5, 0.1791], ["Pt", "4v", 0.5, 0.2539, 0.2585]], "relaxed_in": "r²SCAN", "starting_structure": "a calculated one from the Alexandria database"}, "ground_state": {"method": "r²SCAN", "program": "dft", "energy_above_hull_meV_per_atom": 2, "magnetic_order": "none"}, "notes_on_the_results": {"notes": ["The plasma frequency is 5.59 eV along a, 4.12 along b and 3.93 along c, with a root mean square of 4.60. On their own k-mesh, these sums have 0.67 states per eV and atom at the Fermi level.", "The resistivity times λ is 8.18 × 10⁻¹⁶ Ω m² along a, 15.2 along b and 16.2 along c, with a harmonic mean of 12.0."]}, "run_times": {"this_property": ["r²SCAN single point with band energies, 8 runs (12 atoms, 210 k-points): from 13 s (bands at 72 k-points) to 32 s (bands at 320 k-points) on 16 vCPUs (AMD EPYC), summing to 3.3 min.", "BoltzTraP2, band interpolation and Boltzmann transport, 4 runs (12 atoms, 7 bands): from 5 s (72 irreducible k-points) to 10 s (1,088 irreducible k-points) on 4 vCPUs (AMD EPYC), summing to 26 s.", "Together these used 55 vCPU-minutes."]}}